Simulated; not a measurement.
{"formula": "HfMnPt6", "space_group": "P4/mmm", "property": "Bader charges", "method": {"name": "r²SCAN, with Bader's analysis of the density", "program": "our DFT code", "known_error": "In our tests on over 100 crystals, our DFT code's and VASP's mean charges of an element differed by 0.01 e in the median, and by about 0.3 e at most, in perchlorates, where our DFT code's match a calculation with all the electrons."}, "notes": ["Sites are numbered by element in the order of the structure's list, and are given only where an element's atoms differ by 0.05 e or more.", "A Bader charge is not an oxidation state: in a salt it's usually smaller, and in an alloy it also counts how the atoms share the space.", "Our own script averages the atoms' charges, and gives any maximum of the density on a bond between two like atoms of a non-metal or metalloid to those atoms.", "Electrons between the atoms, as in an electride, count as an atom's unless the density has a maximum there.", "The values leave out spin–orbit coupling.", "The remaining notes are on the crystal's structure and ground state.", "r²SCAN can give a metal moments that are too large, or that the real one lacks, and can choose the wrong order."], "structure": {"cell": {"a": 3.968, "c": 7.897}, "sites": [["Hf", "1a", 0, 0, 0], ["Mn", "1b", 0, 0, 0.5], ["Pt", "1c", 0.5, 0.5, 0], ["Pt", "1d", 0.5, 0.5, 0.5], ["Pt", "4i", 0, 0.5, 0.2526]], "relaxed_in": "r²SCAN", "starting_structure": "a calculated one from the Alexandria database"}, "values": {"mean_charges_e": {"Hf": 2.0, "Mn": 1.11, "Pt": -0.52}, "charges_of_unlike_sites_e": {"Pt1": -0.62, "Pt2": -0.4, "Pt3": -0.52}, "mean_basin_volumes_Å3": {"Hf": 11.1, "Mn": 9.9, "Pt": 17.2}}, "ground_state": {"method": "r²SCAN", "program": "our DFT code", "energy_above_hull_meV_per_atom": 0, "magnetic_order": "ferromagnetic"}, "run_times": {"this_property": ["Our DFT code, r²SCAN single point with Bader charges (8 atoms, 784 k-points, spin-polarised): 81 s on 4 vCPUs (AMD EPYC)."]}}